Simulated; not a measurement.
{"formula": "LaAuSe2", "space_group": "Pbcm", "property": "relaxed structure and formation energy", "method": {"name": "r²SCAN+rVV10", "program": "dft"}, "notes": ["A learned potential took the relaxation's first steps, and DFT finished it. No distortion of lower symmetry was looked for, except any that an order of spins or orbitals brings, so the crystal may be unstable against one.", "The values with spin–orbit coupling rest on a further run, with no atom moved. All the others leave it out.", "The hull is built from a list of measured and predicted phases of these elements, in the same method. Most of those were relaxed by a learned potential and then loosely by DFT, which in a few left the potential's cell as it was.", "In our tests the cohesive energies of 22 transition metals missed by 0.4 eV per atom on average, and a compound carries its elements' errors in proportion.", "A label such as Se1 counts that element's sites, in the structure's order.", "The formation energy is relative to double hcp La, fcc Au and trigonal Se.", "Our list of phases has no other structure of this formula, so none was compared.", "The gap in r²SCAN+rVV10 is typically 20 to 30% too narrow, by our tests."], "structure": {"cell": {"a": 6.462, "b": 7.595, "c": 8.062}, "sites": [["La", "4d", 0.1686, 0.0393, 0.25], ["Au", "4c", 0.4946, 0.25, 0], ["Se", "4c", 0.9161, 0.25, 0], ["Se", "4d", 0.3746, 0.4167, 0.25]], "relaxed_in": "r²SCAN+rVV10", "before_relaxation": {"source": "a calculated one from the Alexandria database", "space_group": "Pbcm", "cell": {"a": 6.509, "b": 7.633, "c": 8.188}, "sites": [["La", "4d", 0.1706, 0.0368, 0.25], ["Au", "4c", 0.5035, 0.25, 0], ["Se", "4c", 0.9229, 0.25, 0], ["Se", "4d", 0.3757, 0.4129, 0.25]]}}, "values": {"formation_energy_eV_per_atom": -1.481, "energy_above_hull_meV_per_atom": 52, "cohesive_energy_eV_per_atom": 4.84, "band_gap_eV": 1.35, "gap_is_direct": false, "least_direct_gap_eV": 1.55, "density_g_per_cm3": 8.29, "volume_Å3_per_atom": 24.73, "magnetic_order": "none", "formation_energy_with_spin_orbit_eV_per_atom": -1.474, "band_gap_with_spin_orbit_eV": 1.3, "least_direct_gap_with_spin_orbit_eV": 1.49, "dimensions_of_bonding": 3, "is_polar": false, "nearest_neighbours_Å": {"Au–Se": 2.5, "La–Se": 3.03}, "neighbours": {"La": "7 Se (6 at 3.03 to 3.16 and 1 at 3.63 Å) and 2 Au at 3.33 Å [2 more Se at 4.26 Å]", "Au": "5 Se (2 at 2.50, 1 at 2.72 and 2 at 3.34 Å) and 2 La at 3.33 Å [distorted AuSe₃ trigonal plane; 1 more Se at 3.74 Å]", "Se1": "1 Au at 2.72 Å and 4 La (2 at 3.03 and 2 at 3.05 Å)", "Se2": "4 Au (2 at 2.50 and 2 at 3.34 Å, the nearest two 107° apart) and 3 La (1 at 3.10, 1 at 3.16 and 1 at 3.63 Å)"}, "shortest_distances_of_other_pairs_Å": {"Au–Au": 3.8}, "lowest_mixture_of_other_formulas": [{"formula": "LaSe2", "space_group": "P2_1/c", "share_of_atoms": 0.75, "formation_energy_eV_per_atom": -2.043, "structure_is_from": "the Materials Project"}, {"formula": "Au", "share_of_atoms": 0.25}], "energy_above_that_mixture_meV_per_atom": 52}, "notes_on_the_results": {"notes": ["Through its 7 Se, La shares faces with 2 La, edges with 2 La and 6 Au, and corners with 8 La and 4 Au. Through its 5 Se, Au shares edges with 6 La and 4 Au, and corners with 4 La and 4 Au (Au–Se–Au 142°).", "The relaxed crystal is itself among the listed phases, one built by analogy with a form of LaCuSe₂.", "No moments survive from a start with parallel spins.", "The band gap is indirect, from the zone-boundary point k = (0.5, 0, 0) to a point near k = (0, 0, 0.46). The least direct gap lies at the zone-boundary point k = (0.5, 0, 0). Here k is in the reciprocal axes of the conventional cell."], "on_the_method": {"known_error": "On compounds with a large volume per atom in our tests, it missed measured formation enthalpies by 0.06 eV per atom and volumes by 1.7% on average. Its competing phases and elements may have used any of our builds. Put on one zero, their energies agreed within 0.13 meV per atom in nine of ten, but about one magnetic run in fifty ended in another state."}}, "run_times": {"relaxation_and_ground_state": ["The learned potential PET-MAD, first guess at the structure, which DFT may not use (16 atoms): 10 s on 4 vCPUs (AMD EPYC).", "r²SCAN+rVV10 single point, 3 runs (16 atoms): from 14 s (3×3×3 k-mesh) to 25 s (96 k-points) on 4 vCPUs (AMD EPYC), summing to 62 s.", "r²SCAN+rVV10 relaxation (16 atoms, 24 k-points, 7 steps): 12 s on 16 vCPUs (AMD EPYC).", "r²SCAN+rVV10 single point with band energies, 2 runs (16 atoms, 24 k-points): 16 s (bands at 67 k-points) and 17 s (bands at 49 k-points) on 16 vCPUs (AMD EPYC).", "r²SCAN+rVV10 single point with band energies, 3 runs (16 atoms, 24 k-points): from 15 s (bands at 6 k-points) to 26 s (bands at 16 k-points) on 4 vCPUs (AMD EPYC), summing to 66 s.", "r²SCAN+rVV10+SOC single point with band energies (16 atoms, 3×3×3 k-mesh, bands at 15 k-points): 25 s on 16 vCPUs (AMD EPYC).", "Together these used 28 vCPU-minutes."]}}